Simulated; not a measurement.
{"formula": "CuInS2", "space_group": "I-42d", "property": "a calculation that gave no result", "of": "the paramagnet's gap, local moments and mass enhancement, from its d electrons' repulsion", "method": {"name": "DFT+DMFT, starting from the crystal as relaxed in r²SCAN", "program": "Quantum ESPRESSO 7.5", "settings": {"double_counting": "fixed", "kelvin": 600, "anion_u": true}, "in_general": "Dynamical mean-field theory solves open d shells' density–density repulsion by quantum Monte Carlo, without magnetic order, spin–orbit coupling or correlations between atoms. It starts from DFT, with a fixed U lowering anions' p levels. U is from linear response (±0.5 eV), and J 70% of the atom's. Gaps are mostly within 1 eV of measurement (Fe₂O₃'s is nearly doubled), γ within about threefold. Some Mott insulators stay metallic. Its bands are r²SCAN's, or PBEsol's if that loop fails, lets a d count run away or loses a high spin. In our tests its gaps on r²SCAN's and PBEsol's bands differed by up to about 0.8 eV, either way. On r²SCAN's its γ was lower in 9 of 10 metals, typically by 15%, and so further below measurement in 8. On r²SCAN's bands over a third of the high-spin oxides of Mn, Fe and Co didn't settle, and so got no values. On PBEsol's, the fluoride MnF₂'s gap is 2 to 4 eV too narrow. Quantum ESPRESSO gives the bands and U. TRIQS gives the orbitals and lattice sums, and w2dynamics the Monte Carlo, which TRIQS repeats. Our own scripts run the loop, fit the self-energy, and derive gaps, masses and γ."}, "notes": ["Its times may leave out other runs that it had begun."], "structure": {"cell": {"a": 5.521, "c": 11.132}, "sites": [["Cu", "4a", 0, 0, 0], ["In", "4b", 0, 0, 0.5], ["S", "8d", 0.2217, 0.25, 0.125]], "relaxed_in": "r²SCAN", "starting_structure": "a measured one from the Crystallography Open Database"}, "notes_on_the_results": {"notes": ["In PBEsol without spin, the d shell of Cu has under 0.25 states in the nearest 1.5 eV of the filled bands or of the empty ones. That is this method's cut-off, so it finds no open shell to correlate."]}, "run_times": {"this_calculation": ["Quantum ESPRESSO, PBEsol ground state with its orbital projections (8 atoms): 26 s on 16 vCPUs (AMD EPYC)."]}}